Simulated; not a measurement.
{"formula": "ScAuSi", "space_group": "P-62m", "property": "plasma frequency and Fermi velocity", "method": {"name": "r²SCAN", "program": "The DFT code and BoltzTraP2 26.3.1", "known_error": "In our tests on 28 metals, its plasma frequencies missed the measured ones by 13% in the median and were mostly too high, most of all in the magnets Fe and FeSn, at 1.7 and 2.6 times the measured."}, "notes": ["BoltzTraP2 interpolated the bands from 714 irreducible k-points. The sums over the Fermi surface are at 300 K, without spin–orbit coupling. The plasma frequency is Drude's, unscreened. All electrons are taken to have one mean free path λ, which isn't calculated. Correlations that make electrons heavier are left out."], "caution": "Some of these results are doubtful; see the notes after them.", "structure": {"cell": {"a": 6.732, "c": 3.981}, "sites": [["Sc", "3f", 0.4147, 0, 0], ["Au", "3g", 0.7361, 0, 0.5], ["Si", "1a", 0, 0, 0], ["Si", "2d", "1/3", "2/3", 0.5]], "relaxed_in": "r²SCAN", "starting_structure": "a calculated one from the Open Quantum Materials Database"}, "values": {"plasma_frequency_eV": 1.48, "rms_fermi_velocity_1e5_m_per_s": 2.49, "resistivity_times_mean_free_path_1e-16_ohm_m2": 60.7, "lowest_plasma_frequency_eV": 1.09, "highest_plasma_frequency_eV": 2.04, "resistivity_times_mean_free_path_along_best_axis_1e-16_ohm_m2": 34.6, "resistivity_times_mean_free_path_along_worst_axis_1e-16_ohm_m2": 97.4}, "ground_state": {"method": "r²SCAN", "program": "dft", "energy_above_hull_meV_per_atom": 9, "magnetic_order": "none"}, "notes_on_the_results": {"notes": ["The plasma frequency is 1.09 eV in the ab plane and 2.04 along c, with a root mean square of 1.48. On their own k-mesh, these sums have 0.23 states per eV and atom at the Fermi level.", "The resistivity times λ is 97.4 × 10⁻¹⁶ Ω m² in the ab plane and 34.6 along c, with a harmonic mean of 60.7.", "In this method it has few carriers, whose number rests on a slight overlap of the bands, so these figures are only rough.", "The remaining notes are on the crystal's structure and ground state.", "The crystal lies 9 meV per atom above another structure of this formula, a measured one (COD 1510292) in space group P-6m2."]}, "run_times": {"this_property": ["r²SCAN single point with band energies, 2 runs (9 atoms, 360 k-points): 22 s (bands at 56 k-points) and 31 s (bands at 126 k-points) on 4 vCPUs (Intel Xeon).", "r²SCAN single point with band energies, 5 runs (9 atoms, 360 k-points): from 10 s (bands at 288 k-points) to 22 s (bands at 714 k-points) on 16 vCPUs (Intel Xeon), summing to 73 s.", "BoltzTraP2, band interpolation and Boltzmann transport, 4 runs (9 atoms, 6 bands): from 3 s (56 irreducible k-points) to 6 s (714 irreducible k-points) on 4 vCPUs (Intel Xeon), summing to 15 s.", "Together these used 24 vCPU-minutes."]}}